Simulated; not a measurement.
{"step": "Me-amd* → CH3NC(CH3)NCH2* + H*", "abbreviations": {"Me-amd": "N,N'-dimethylacetamidinate, C4H9N2"}, "face": "RuAl(100)", "about": "Part of a network of reactions for the thermal atomic layer deposition of RuAl on itself. The slab was cut from the crystal at rev-vdW-DF2's lattice (a = 2.993 Å), and is 8.8 Å thick, with its lowest 57% of atoms held and Al outermost. In rev-vdW-DF2 it had the lowest surface energy of 8 endings of 5 low-index faces that aren't polar, each in its smallest cell, at chemical potentials midway between those of the film's equilibria with its two neighbouring solids. In rev-vdW-DF2's tests of this slab with Cl, CO and an adatom, a finer k-mesh than the energies' moved an energy of adsorption by up to 0.02 eV (0.9%), a wider cell (where the site was the same) by 0.02 eV (0.9%), and more held layers by 0.02 eV (1.2%), where the percentages are of those energies' mean size.", "method": "Plane-wave PAW DFT in our DFT code. rev-vdW-DF2 made the structures and vibrations, from starts that learned potentials proposed, and r²SCAN+rVV10, optB88-vdW and RPBE are single points on those structures. optB88-vdW is close kin to rev-vdW-DF2, so their agreement shows little, and RPBE has no dispersion, so it binds large fragments too weakly. A star marks what is adsorbed. Each fragment is alone in its cell on a clean face, where a film that grows is crowded and rough. Energies are electronic, with no zero-point energy unless they say so. The slab is Al48Ru36, with its lowest 48 atoms held, in a cell of 1.07 nm² by 27.5 Å, with a dipole correction. Its k-mesh is 2×2 shifted for structures and 3×3 for energies, which are extrapolated from a Gaussian smearing of 0.2 eV. Each energy had a search for lower electronic states. rev-vdW-DF2's also tested for a magnet, and the other methods have spin only where it found one. Wavenumbers are with the slab held still, so by the reduced mass the stretch of a bond to one of its atoms is too low, by up to about half where that atom is much the lighter. Reactants and products are each at their lowest found, and apart, from runs that aren't among those timed here. Atoms count as bonded within 1.22 times the sum of their covalent radii plus 0.1 Å, and hollows of different stacking aren't told apart.", "search": "The learned potential PET-MAD began 18 scans and 40 guesses with the bonds half made, and refined the lowest, which it also tried at 24 other places. Another learned potential climbed from 32 copies of the lowest tops. DFT tried 2 of the lowest paths, and a lower one may exist. Moves between sites and conformers are taken to be faster than the step. One calculator jumped between all these structures, which is the likely cause of any warning on its trajectory's energy.", "known_errors": ["Against 15 barriers of small molecules on Ru, Rh, Ir and NiAl, derived from measurements (three are those of functionals that match molecular beams, one of them RPBE), the mean absolute error was 0.41 eV (46% of the mean size) in rev-vdW-DF2, 0.50 (55%) in r²SCAN+rVV10, 0.35 (39%) in optB88-vdW and 0.16 (18%) in RPBE. On average rev-vdW-DF2 put the 7 from the gas 0.56 eV (77%) too low, the 5 splittings on the surface 0.29 eV (31%) too low and the 3 recombinations 0.28 eV (22%) too high. In rev-vdW-DF2, 29 differences between them of over 0.2 eV (0.87 on average) were 58% off, and 86% had the right sign. So rev-vdW-DF2 missed our pass mark (0.2 eV and 25%, with differences under 50% off and 85% right in sign). RPBE met it. Trends between faces are barely tested. No measured case had a halogen, a precursor or a large ligand, or was on Mo or a silicide.", "A random 162 steps were searched again on PET-MAD alone, about three times as hard and from another seed. In rev-vdW-DF2 its top was over 0.1 eV lower (about 14% of a typical barrier) in 24, and that much higher in 11. Only 10 of the lower ones were converged saddles that lead to the products, and those were at most 0.5 eV lower.", "As a test of the program alone, VASP made r²SCAN+rVV10 single points on the same structures for 1099 steps of smaller fragments without spin. Its barriers differed from our DFT code's by a mean 0.004 eV (0.6% of their mean size), and by at most 0.03."], "outcome": "The top is a saddle that was converged on DFT's forces, with a negative curvature along its mode. DFT relaxations from its two sides gave the structures before and after it. Those could stop at 0.05 eV/Å, so either may be a shelf and no true minimum.", "top_above_the_reactants_eV": {"rev-vdW-DF2": 1.59, "r²SCAN+rVV10": 1.66, "optB88-vdW": 1.67, "RPBE": 1.75, "range": "0.16 eV, 10% of their mean size (0.08 eV without RPBE)"}, "reaction_energy_eV": {"rev-vdW-DF2": 0.43, "r²SCAN+rVV10": 0.69, "optB88-vdW": 0.34, "RPBE": 0.48, "range": "0.35 eV, 72% of their mean size (0.35 eV without RPBE)", "signs": "agree"}, "rates": {"about": "By transition-state theory, at kT/h over the highest in free energy of the top and the two sides, with no tunnelling, diffusion or count of equivalent paths. Where two fragments meet, a constant is per site, and is to be multiplied by both coverages. The adsorbate's atoms vibrate harmonically on a rigid slab, with imaginary modes and those under 50 cm⁻¹ raised to that, which understates the entropy of what is loosely bound.", "°C": [200, 300, 400], "forward": {"rev-vdW-DF2_zero_point_change_to_the_top_eV": -0.18, "rev-vdW-DF2_prefactor_over_the_top_at_300_°C_per_s": "1.5e+12", "log10_rate_constant_per_s": {"rev-vdW-DF2": [-2.9, -0.2, 1.7], "r²SCAN+rVV10": [-3.6, -0.9, 1.1], "optB88-vdW": [-3.7, -0.9, 1.1], "RPBE": [-4.6, -1.6, 0.5], "range": [1.7, 1.4, 1.2], "range_without_RPBE": [0.8, 0.7, 0.6]}}, "backward": {"rev-vdW-DF2_zero_point_change_to_the_top_eV": -0.03, "rev-vdW-DF2_prefactor_over_the_top_at_300_°C_per_s": "8.9e+12", "log10_rate_constant_per_s": {"rev-vdW-DF2": [0.9, 3.0, 4.5], "r²SCAN+rVV10": [2.9, 4.6, 5.9], "optB88-vdW": [-0.9, 1.6, 3.3], "RPBE": [-0.3, 2.0, 3.7], "range": [3.8, 3.0, 2.6], "range_without_RPBE": [3.8, 3.0, 2.6]}}}, "in_rev-vdW-DF2": {"apart": {"Me-amd*": "N to 1 Al (×2)", "CH3NC(CH3)NCH2*": "C to 1 Al; N to 1 Al (×2)", "H*": "H to 1 Al"}, "along_the_path": {"before": {"eV_against_the_top_on_the_structures_mesh": -1.56, "parting_C12–H14_Å": 1.1, "bonded": "N to 1 Al (×2)"}, "top": {"eV_against_the_top_on_the_structures_mesh": 0.0, "parting_C12–H14_Å": 1.5, "bonded": "N to 1 Al (×2); C to 1 Al; H to 1 Al"}, "after": {"eV_against_the_top_on_the_structures_mesh": -1.09, "parting_C12–H14_Å": 2.39, "bonded": "N to 1 Al (×2); C to 1 Al; H to 1 Ru"}}, "at_the_top": {"bonds_to_the_slab_Å": {"N5–Al(s)": [1.97], "N11–Al(s)": [1.97], "C12–Al(s)": [2.41], "H14–Al(s)": [1.8]}, "own_bonds_Å": {"C1–N5": 1.46, "N5–C6": 1.34, "C6–C7": 1.51, "C6–N11": 1.34, "N11–C12": 1.45}, "bader_charge_e": -1.51, "bader_charges_e": {"C1": 0.33, "N5": -1.35, "C6": 1.01, "C7": 0.01, "N11": -1.36, "C12": -0.01}, "work_function_eV": {"clean": 3.36, "with_it": 2.88}, "largest_move_of_a_slab_atom_Å": 0.18, "wavenumbers_cm-1": "1330i 63 94 120 144 168 184 228 235 278 323 376 425 535 552 643 667 813 935 990 1001 1024 1067 1083 1104 1123 1146 1342 1351 1374 1393 1419 1432 1441 1449 1459 1498 2878 2897 2930 2933 2948 2976 2992 3056", "structure_Å": "C1 0.00 0.00 3.00; H2 -0.09 -0.98 3.50; H3 0.13 0.78 3.77; H4 0.92 -0.02 2.39; N5 -1.13 0.29 2.12; C6 -2.34 0.44 2.67; C7 -2.57 0.03 4.11; H8 -3.56 0.35 4.46; H9 -1.81 0.49 4.76; H10 -2.48 -1.06 4.23; N11 -3.37 0.91 1.94; C12 -4.70 0.37 2.17; H13 -4.71 -0.59 2.71; H14 -5.29 0.81 0.85; H15 -5.40 1.07 2.67; Al(s) -0.91 0.12 0.17; Al(s) -3.27 1.70 0.14; Al(s) -4.97 -0.79 0.08"}}, "run_times": ["a search for a fragment's poses with the learned potential PET-MAD (99 atoms): 721 s on 16 vCPUs (AMD EPYC).", "a search for a step's saddles with the learned potential PET-MAD (99 atoms): 1,064 s on 16 vCPUs (AMD EPYC).", "rev-vdW-DF2 search for a saddle and its ends in our DFT code, with the learned potential PET-MAD choosing the steps (99 atoms): 477 s on 16 vCPUs (AMD EPYC).", "rev-vdW-DF2 relaxation of a slab in our DFT code (84 atoms): 28 s on 16 vCPUs (AMD EPYC).", "rev-vdW-DF2 single point on a slab in our DFT code, with a search for lower electronic states, 3 runs (84 to 99 atoms): 16 to 565 s each on 16 vCPUs (AMD EPYC, Intel Xeon).", "r²SCAN+rVV10 single point on a slab in our DFT code, with a search for lower electronic states, 2 runs (84 to 99 atoms): 105 to 120 s each on 16 vCPUs (AMD EPYC).", "optB88-vdW single point on a slab in our DFT code, with a search for lower electronic states, 2 runs (84 to 99 atoms): 30 to 70 s each on 16 vCPUs (AMD EPYC, Intel Xeon).", "RPBE single point on a slab in our DFT code, with a search for lower electronic states, 2 runs (84 to 99 atoms): 25 to 31 s each on 16 vCPUs (AMD EPYC).", "searches for saddles and their ends with a learned potential, and not DFT (99 atoms): 8 s on one shared H100.", "rev-vdW-DF2 force constants of an adsorbate by finite differences in our DFT code, 3 runs (99 atoms): 1,000 to 1,349 s each on 16 vCPUs (AMD EPYC, Intel Xeon)."]}